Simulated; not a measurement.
{"formula": "C3H5N", "space_group": "Pnma", "property": "effective masses", "method": {"name": "r²SCAN+rVV10 without spin–orbit coupling or phonons, as the bare bands' conductivity masses, averaged over each edge's carriers at 300 K", "program": "The DFT code and BoltzTraP2 26.3.1", "known_error": "We have no test on crystals of molecules, whose masses depend strongly on the functional, and whose real carriers often hop as small polarons."}, "notes": ["A carrier's mass is the harmonic mean over directions.", "The distance to the next band is the least at one k-point, among the states within 0.1 eV of the edge.", "The remaining notes are on the crystal's structure and ground state.", "In a crystal of molecules, the gap in r²SCAN+rVV10 was typically 35 to 45% narrower than by G₀W₀ in our tests."], "values": {"electron_mass_mₑ": 0.94, "electron_masses_by_direction_mₑ": {"along c": 0.63, "along a": 1.2, "along b": 1.3}, "electron_density_of_states_mass_mₑ": 0.96, "effective_density_of_conduction_states_at_300_K_per_cm3": 2.4e+19, "conduction_bottom_at": "Γ", "distance_to_the_next_conduction_band_eV": 0.09, "hole_mass_mₑ": 2.3, "hole_masses_by_direction_mₑ": {"along b": 1.5, "along c": 2.1, "along a": 8.0}, "hole_density_of_states_mass_mₑ": 2.8, "effective_density_of_valence_states_at_300_K_per_cm3": 1.1e+20, "valence_top_at": "Γ", "distance_to_the_next_valence_band_eV": 0.0}, "structure": {"cell": {"a": 7.252, "b": 6.33, "c": 7.159}, "sites": [["C", "4c", 0.1131, 0.25, 0.1514], ["C", "4c", 0.2239, 0.25, 0.8223], ["C", "4c", 0.2772, 0.25, 0.0173], ["H", "4c", 0.1642, 0.25, 0.2947], ["H", "8d", 0.0276, 0.11, 0.1318], ["H", "8d", 0.1365, 0.6108, 0.5403], ["N", "4c", 0.1806, 0.25, 0.667]], "relaxed_in": "r²SCAN+rVV10", "starting_structure": "a measured one from the Crystallography Open Database"}, "ground_state": {"method": "r²SCAN+rVV10", "program": "dft", "energy_above_hull_meV_per_atom": 175, "magnetic_order": "none"}, "notes_on_the_results": {"notes": ["The remaining notes are on the crystal's structure and ground state.", "Its volume ends 9% smaller than in the measured structure from which it began. The calculation leaves out thermal and zero-point expansion."]}, "run_times": {"this_property": ["r²SCAN+rVV10 single point with band energies, 5 runs (36 atoms, 36 k-points): from 7 s (bands at 39 k-points) to 13 s (bands at 320 k-points) on 16 vCPUs (AMD EPYC), summing to 51 s.", "BoltzTraP2, band interpolation and Boltzmann transport (36 atoms, 8 bands, 369 irreducible k-points): 3 s on 4 vCPUs (AMD EPYC).", "Together these used 14 vCPU-minutes."]}}